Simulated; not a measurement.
{"formula": "CsRbCoCl4", "space_group": "P2_1/m", "property": "magnetic ground state among collinear orders", "method": {"name": "r²SCAN+U+rVV10 (U = 2.3 eV on Co)", "program": "dft", "known_error": "On oxides and halides with a U in our tests, it told rightly whether a magnet has a net moment or is an antiferromagnet in 158 of 184, missed measured ordered moments by 0.3 μB on average, and gave an order to 10 of 11 that really have none. Its competing phases and elements may have used any of our builds. Put on one zero, their energies agreed within 0.13 meV per atom in nine of ten, but about one magnetic run in fifty ended in another state."}, "notes": ["The moments are spins alone, and a site's is that within a sphere whose radius is about 0.4 of its atom's shortest bond.", "A label such as Cl1 counts that element's sites, in the structure's order.", "In our tests on five chlorides and bromides, the gap in r²SCAN with a U was up to 1.5 eV too narrow."], "caution": "Some of these results are doubtful; see the notes after them.", "structure": {"cell": {"a": 6.55, "b": 7.117, "c": 9.898, "beta": 111.99}, "sites": [["Cs", "2e", 0.1432, 0.25, 0.3984], ["Rb", "2e", 0.3042, 0.25, 0.9752], ["Co", "2e", 0.6673, 0.25, 0.7775], ["Cl", "2e", 0.8416, 0.25, 0.027], ["Cl", "2e", 0.9033, 0.25, 0.6602], ["Cl", "4f", 0.4492, -0.0072, 0.7204]], "relaxed_in": "r²SCAN+U+rVV10 (U = 2.3 eV on Co)", "starting_structure": "a calculated one from the Alexandria database"}, "values": {"magnetic_order": "antiferromagnetic", "kind_of_order_is_decided_in_this_method": true, "net_moment_μB_per_formula_unit": 0.0, "site_moments_μB": {"Co": [2.56, -2.56], "Cl1": [0.04, -0.04], "Cl2": [0.04, -0.04], "Cl3": [0.05, -0.05]}, "list_of_orders": [{"order": "the ground state's order (spins opposed in half of the Co–Co pairs at 6.06 Å, half at 6.22 Å and all at 6.55 Å)", "energy_meV_per_magnetic_atom": -1.0}, {"order": "spins opposed in half of the Co–Co pairs at 6.06 Å, half at 6.22 Å and none at 6.55 Å", "energy_meV_per_magnetic_atom": -1.0}, {"order": "spins opposed in all of the Co–Co pairs at 6.06 Å, all at 6.22 Å and none at 6.55 Å", "energy_meV_per_magnetic_atom": -0.3}, {"order": "spins opposed in none of the Co–Co pairs at 6.06 Å, all at 6.22 Å and all at 6.55 Å", "energy_meV_per_magnetic_atom": -0.3}, {"order": "parallel spins", "energy_meV_per_magnetic_atom": 0}]}, "ground_state": {"method": "r²SCAN+U+rVV10", "program": "dft", "energy_above_hull_meV_per_atom": 8}, "notes_on_the_results": {"notes": ["By their coarse meshes of k-points, the list's energies can be several meV off.", "Spins are opposed in half of the Co–Co pairs at 6.06 Å and in half at 6.22 Å. The spins form (111) layers 1.4 to 2.3 Å apart, two up and two down. With its spins parallel, the net moment is 3.00 μB per formula unit, which counts the spin outside the spheres too.", "This is the lowest state found from 16 collinear starts. The list's distances and energies, per Co, are from rougher runs with fewer k-points, on the structure relaxed from parallel spins. With the full k-points, and relaxed only where that promised a gain, this state lies 1.0 meV per Co below parallel spins. Relaxing this order promised next to no gain, so its structure is the one to which the parallel start relaxed. The list leaves out further states, from −0.2 up.", "The electrons with a U may settle in several states, and this is the lowest that a search found in this cell."]}}